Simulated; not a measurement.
{"formula": "ZnF2", "space_group": "Pbcn", "property": "lattice thermal conductivity", "of": {"temperature_K": 300}, "method": {"name": "the phonons' Boltzmann equation with three-phonon, four-phonon and isotope scattering, and wave-like tunnelling between branches, on forces from r²SCAN", "program": "The DFT code, phono3py 4.13 and FourPhonon 1.3, with our own scripts for the force constants", "known_error": "In our test of r²SCAN near 300 K on 44 crystals that are bonded in three dimensions, it lay typically 13% above single crystals' measured values and 50% above polycrystals', and one in ten was off by a factor of 2."}, "notes": ["The conductivity is a mean over directions, for the perfect lattice as it is at 0 K, whether or not that survives to this temperature.", "The force constants were fitted to the forces in 118 randomly displaced supercells, with Born charges found by perturbation theory with r²SCAN.", "The strongest bonds set the cubic forces' share, which says little of a loosely held atom.", "The carriers' medians are weighted by the heat that each mode carries, and that of the free path needn't be the product of the other two. These medians follow whichever modes still carry the heat, so more scattering can raise them.", "Branches are counted from the lowest at each wavevector.", "The phonons' mesh has 729 wavevectors, and a listed mode's share of the heat is that of all its equivalent wavevectors together. The modes nearest Γ also stand for the longer waves that the mesh misses, so their shares, and those of the lowest frequencies, depend on the mesh.", "Tunnelling between branches is in the conductivity, and is left out of the shares of the heat and of the medians.", "The grains' walls are taken to scatter every phonon. The values by axis within one grain have the bulk crystal's tunnelling.", "Wavevectors q are in the reciprocal axes of the conventional cell.", "The remaining notes are on the crystal's structure and ground state.", "The gap of a halide in r²SCAN is typically 25 to 35% too narrow, by our tests."], "values": {"conductivity_W_per_m_K": 5.1, "conductivity_by_axis_W_per_m_K": {"a": 4.9, "b": 4.8, "c": 5.6}, "isotopically_pure_conductivity_W_per_m_K": 5.2, "conductivity_in_100_nm_grains_W_per_m_K": 4.1, "conductivity_by_axis_within_one_100_nm_grain_W_per_m_K": {"a": 3.9, "b": 3.9, "c": 4.5}, "frequency_below_which_heat_is_carried_in_100_nm_grains_cm-1": {"50%": 83, "90%": 242}, "percent_of_heat_by_the_lowest_three_branches_in_100_nm_grains": 63, "lattice_thermal_diffusivity_mm2_per_s": 1.6, "isochoric_heat_capacity_MJ_per_m3_K": 3.17, "heat_carriers": {"median_free_path_nm": 15, "median_speed_km_per_s": 2.5, "median_lifetime_ps": 5.3, "percent_of_heat_capacity_that_carries_half_the_heat": 1.7}, "frequency_below_which_heat_is_carried_cm-1": {"50%": 69, "90%": 219}, "percent_of_heat_by_frequency_cm-1": {"0 to 50": 33, "50 to 100": 36, "100 to 150": 12, "150 to 200": 6, "200 to 250": 5, "250 to 300": 3, "over 300": 4}, "percent_of_heat_by_branch": {"1": 27, "2": 21, "3": 23, "4": 4, "5": 2, "6": 1, "7 to 36": 22}, "modes_that_carry_the_most_heat": [{"branch": 3, "at": "q = (0, 0, 1/9)", "equivalent_wavevectors": 2, "frequency_cm-1": 41, "speed_km_per_s": 5.5, "lifetime_ps": 25, "percent_of_heat": 2.5}, {"branch": 3, "at": "q = (0, 1/9, 0)", "equivalent_wavevectors": 2, "frequency_cm-1": 35, "speed_km_per_s": 5.3, "lifetime_ps": 28, "percent_of_heat": 2.3}, {"branch": 3, "at": "q = (1/9, 0, 0)", "equivalent_wavevectors": 2, "frequency_cm-1": 41, "speed_km_per_s": 5.0, "lifetime_ps": 24, "percent_of_heat": 2.3}, {"branch": 3, "at": "q = (0, 1/9, 1/9)", "equivalent_wavevectors": 4, "frequency_cm-1": 53, "speed_km_per_s": 5.2, "lifetime_ps": 14, "percent_of_heat": 2.0}, {"branch": 3, "at": "q = (1/9, 1/9, 1/9)", "equivalent_wavevectors": 8, "frequency_cm-1": 69, "speed_km_per_s": 5.0, "lifetime_ps": 6.8, "percent_of_heat": 1.8}, {"branch": 3, "at": "q = (1/9, 0, 1/9)", "equivalent_wavevectors": 4, "frequency_cm-1": 59, "speed_km_per_s": 5.2, "lifetime_ps": 10, "percent_of_heat": 1.6}, {"branch": 1, "at": "q = (1/9, 1/9, 0)", "equivalent_wavevectors": 4, "frequency_cm-1": 23, "speed_km_per_s": 2.2, "lifetime_ps": 49, "percent_of_heat": 1.5}, {"branch": 1, "at": "q = (0, 1/9, 1/9)", "equivalent_wavevectors": 4, "frequency_cm-1": 27, "speed_km_per_s": 2.7, "lifetime_ps": 36, "percent_of_heat": 1.5}], "heat_capacity_weighted_anharmonic_linewidth_percent_of_frequency": 3.2, "cubic_forces_at_classical_thermal_displacements_percent_of_harmonic": 21, "four_phonon_percent_of_heat_carrying_phonons_scattering": 8, "tunnelling_percent_of_conductivity": 11}, "structure": {"cell": {"a": 4.675, "b": 5.659, "c": 5.138}, "sites": [["Zn", "4c", 0, 0.162, 0.25], ["F", "8d", 0.2315, 0.1121, 0.5804]], "relaxed_in": "r²SCAN", "starting_structure": "a calculated one from the Materials Project"}, "ground_state": {"method": "r²SCAN", "program": "dft", "energy_above_hull_meV_per_atom": 0, "magnetic_order": "none"}, "notes_on_the_results": {"notes": ["The conductivity would be 8% higher without four-phonon scattering, and 1% higher in the relaxation-time approximation.", "Our own correction for the longest sound waves, which phono3py's mesh samples poorly, gives 10% of the conductivity.", "Tunnelling isn't calculated again for the mean values without four-phonon scattering, with one isotope of each element and in grains, but is held at 0.56 W/(m K).", "By the fitted force constants, the lowest optical mode at Γ is 115 cm⁻¹, moving the atoms mostly along b, with 83% of its kinetic energy on Zn and 17% on F; and the lowest mode of the waves that double the cell, at q = (1/2, 1/2, 0), is 69 cm⁻¹, with 82% of its kinetic energy on Zn and 18% on F.", "A separate calculation of its harmonic spectrum, by frozen waves, found no imaginary mode at its own wavevectors."]}, "run_times": {"this_property": ["Drawing of randomly displaced supercells: 2 s on 4 vCPUs (AMD EPYC).", "r²SCAN single point, 36 runs: from 8 s (48 atoms, 12 k-points) to 20 s (60 atoms, 2×2×2 k-mesh) on 16 vCPUs (AMD EPYC), summing to 6.7 min.", "r²SCAN single point, 86 runs: from 10 s (36 atoms, 2×2×2 k-mesh) to 25 s (60 atoms, 6 k-points) on 4 vCPUs (AMD EPYC), summing to 24 min.", "r²SCAN DFPT permittivity and Born charges with their ground state (12 atoms, 72 k-points, further k-points of its own for the field's response): 15 s on 16 vCPUs (AMD EPYC).", "phono3py and FourPhonon, phonon Boltzmann transport with three-phonon scattering and randomly sampled four-phonon processes, after a fit of force constants to given forces (12 atoms, 729 three-phonon q-points): 3.8 min on 16 vCPUs (AMD EPYC).", "Together these used 4.4 vCPU-hours."]}}